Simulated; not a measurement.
{"formula": "CuMnFeS4", "space_group": "P4_122", "property": "band gap", "method": {"name": "HSE06, without phonons or spin–orbit coupling", "program": "dft", "known_error": "In our tests on 44 magnetic insulators of 3d metals, HSE06 missed the measured gap, mostly an edge of absorption, by 0.7 eV on average, and was usually too wide."}, "notes": ["HSE06's band edges were sought on its k-mesh, at points where the ground state's bands lie at or near their edges, and where its own levels pointed to a narrower gap. So a place that symmetry doesn't fix is usually taken from those bands, and is only rough.", "HSE06 can open a false gap in a magnetic chalcogenide, pnictide or intermetallic compound of V, Cr, Fe, Co or Ni that is really a metal, or make a real gap far too wide: in one of our tests three times the measured one.", "Coordinates of k are in the reciprocal axes of the conventional cell.", "The remaining notes are on the crystal's structure and ground state.", "r²SCAN can give a metal moments that are too large, or that the real one lacks, and can choose the wrong order."], "caution": "The crystal's structure or ground state is in some doubt; see the notes after the results.", "values": {"band_gap_eV": 0.44, "gap_type": "indirect", "valence_top_at": "near k = (0.11, 0, 0)", "conduction_bottom_at": "A", "least_direct_gap_eV": 0.78, "least_direct_gap_at": "Γ"}, "structure": {"cell": {"a": 6.967, "c": 9.844}, "sites": [["Cu", "4c", 0.2452, 0.2452, 0.375], ["Mn", "4a", 0, 0.2499, 0], ["Fe", "4b", 0.5, 0.2572, 0], ["S", "8d", 0.0147, 0.2461, 0.7613], ["S", "8d", 0.2445, 0.4854, 0.9978]], "relaxed_in": "r²SCAN", "starting_structure": "a calculated one from the Open Quantum Materials Database"}, "ground_state": {"method": "r²SCAN", "program": "dft", "energy_above_hull_meV_per_atom": 46, "band_gap_eV": 0.0, "magnetic_order": "antiferromagnetic", "kind_of_order_is_decided_in_this_method": false}, "notes_on_the_results": {"notes": ["The remaining notes are on the crystal's structure and ground state.", "The magnetic order is undecided, since the lowest states are too close to rank with confidence.", "The ground state's bands, in r²SCAN, touch or overlap only slightly, and that functional can close a real gap."]}, "run_times": {"this_property": ["HSE06 single point with band energies, 4 runs (28 atoms, 32 k-points, spin-polarised): from 2.0 min to 2.7 min (both of those: bands at 3 k-points) on 32 vCPUs (AMD EPYC), summing to 9.3 min.", "PBEsol+U single point, 6 runs (28 atoms, 8 k-points, spin-polarised): 19 to 31 s each on 4 vCPUs (AMD EPYC), summing to 2.7 min.", "PBEsol+U search for the lowest filling of the orbitals (28 atoms, 8 k-points, spin-polarised, light settings): 39 s on 4 vCPUs (AMD EPYC).", "Together these used 5.2 vCPU-hours."]}}